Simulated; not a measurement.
{"formula": "Rb4P2S6", "space_group": "P2_1/c", "property": "orbital make-up of the electronic states", "method": {"name": "r²SCAN+rVV10, with Löwdin's projections of the states", "program": "our DFT code", "known_error": "In our tests on 61 crystals, our DFT code and VASP agreed within 0.05 eV on a centre and 1 point on a share nine times in ten, but another choice of orbitals often changes a share by 10 to 60% of itself, and typically moves a centre by 0.1 eV, or by 0.3 for an early metal's d and 0.7 for a metal's p."}, "notes": ["Our DFT code projects the states on free atoms' orbitals, made orthogonal by Löwdin's method, and our own script averages over energy, so counts and shares are approximate.", "A shell's centre is the mean energy of the middle 80% of its filled states, over all its element's atoms, and its marks are the means around their 10% and 90% points. Its count includes its share of the bonds, so a formally empty shell has one too.", "Energies are from the valence-band top, and states are counted down to −17 eV. A shell may have gaps between its marks, so its centre is a mean and needn't be a level. Weight in a distant band can pull a mark far out, and the centre too.", "The shares of the highest filled and the lowest empty state are means over any states that are degenerate with them. Those within 0.3 eV can differ, since a flatter band nearby can outweigh that state.", "These states are calculated without spin–orbit coupling, which would split Rb 4p.", "The remaining notes are on the crystal's structure and ground state.", "The gap in r²SCAN+rVV10 is typically 20 to 30% too narrow, by our tests."], "caution": "Some of these results are doubtful; see the notes after them.", "values": {"filled_shells": {"Rb 4p": {"electrons_per_atom": 6.0, "centre_eV": -10.06, "lower_mark_eV": -10.3, "upper_mark_eV": -9.8}, "P 3p": {"electrons_per_atom": 2.9, "centre_eV": null, "lower_mark_eV": null, "upper_mark_eV": -2.9}, "S 3p": {"electrons_per_atom": 4.8, "centre_eV": -1.66, "lower_mark_eV": -5.2, "upper_mark_eV": -0.3}}, "shares_within_0.3_eV_of_the_valence_band_top_percent": {"S 3p": 97, "the rest": 2}, "shares_within_0.3_eV_of_the_conduction_band_bottom_percent": {"S 3p": 34, "P 3p": 9, "the rest": 57}, "shares_of_the_highest_filled_state_percent": {"S 3p": 98, "the rest": 2}, "shares_of_the_lowest_empty_state_percent": {"S 3p": 27, "P 3p": 11, "the rest": 62}}, "structure": {"cell": {"a": 13.408, "b": 12.209, "c": 8.697, "beta": 92.32}, "sites": [["Rb", "4e", 0.0692, 0.1844, 0.3783], ["Rb", "4e", 0.2116, 0.6301, 0.7663], ["Rb", "4e", 0.3271, 0.569, 0.3428], ["Rb", "4e", 0.3957, 0.229, 0.2117], ["P", "4e", 0.069, 0.5016, 0.4281], ["P", "4e", 0.4302, 0.5363, 0.9406], ["S", "4e", 0.0317, 0.0603, 0.7193], ["S", "4e", 0.1036, 0.6637, 0.4207], ["S", "4e", 0.1749, 0.0897, 0.0438], ["S", "4e", 0.3152, 0.0626, 0.4959], ["S", "4e", 0.4153, 0.6902, 0.0264], ["S", "4e", 0.4537, 0.5394, 0.7114]], "relaxed_in": "r²SCAN+rVV10", "starting_structure": "a calculated one from the Materials Project"}, "ground_state": {"method": "r²SCAN+rVV10", "program": "our DFT code", "energy_above_hull_meV_per_atom": 0, "magnetic_order": "none"}, "notes_on_the_results": {"notes": ["Part of P 3p lies far down, among the s bands, which pull its lower mark down to −12.4 eV, and can pull its centre too, which comes out at −6.73 eV, so neither is given as a value.", "The highest energy at which Rb 4p holds most of the states is −9.76 eV, and the next band begins 0.85 eV above that.", "The rest of the states lies in shells that aren't named, such as most elements' outer s, or in no orbital, as between the atoms. At the conduction-band bottom it is so large that the named shells are a poor description. Most metals' empty p shells aren't projected on, so their neighbours' counts and shares take in part of that weight.", "The remaining notes are on the crystal's structure and ground state.", "An estimate puts this formula's other structure higher. It rests on a stored DFT result in VASP's r²SCAN, shifted by a fit to the scale of our DFT code's r²SCAN+rVV10. Only the shift depends on a structure that a learned potential relaxed."]}, "run_times": {"this_property": ["Our DFT code, r²SCAN+rVV10 single point with density of states (48 atoms, 3×3×3 k-mesh, 175-point k-mesh for the density of states): 5.2 min on 16 vCPUs (AMD EPYC)."]}}